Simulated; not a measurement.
{"material": "4 layers of H-MoTe₂, stacked as AbA BcB CaC AbA", "series": ["4 layers of H-MoTe₂: the stacking changes", "H-MoTe₂ in rhombohedral (ABC) stacking: the number of layers changes"], "method": "Plane-wave PAW DFT in VASP, with static nuclei and a dipole correction, for a free-standing stack. It's relaxed in r²SCAN+rVV10 at 380 eV and 12×12 k-points, and again in each of rev-vdW-DF2, optB86b-vdW and LDA, on that method's own lattice. The lattice is the lone layer's. HSE06-D3(BJ) gives single points on the r²SCAN+rVV10 structures, at 350 eV and 6×6 k-points. Levels are generalised Kohn–Sham ones, on the mesh and the lines of symmetry, or for HSE06 on its mesh and at the main method's edges and valleys. Spin–orbit coupling is left out unless it's named, and starts with spin were tried in r²SCAN+rVV10. Each layer's type of structure is assumed, and it may never have been made in that form. The stacking is chosen, and keeps its threefold symmetry. It needn't be the lowest. The FFT grids are set by hand, so that compared runs share them, and VASP warns wherever one is under its accurate size.", "definitions": "A stacking's letters are its planes' sites from the bottom, with capitals for the anions and a space between layers. Two layers are parallel if the sites run the same way from the first plane of each to its second. The binding energy is against the layers alone on the same lattice, per area of one interface, and a spacing is between the facing planes of atoms. The potential's step is the electrostatic potential in the vacuum above less that below, and so is positive where the dipole points up. An electron's vacuum level is that much higher below than above. The polarisation is the dipole per area, which is ε₀ times the step. The moved electrons are those that cross the middle of a gap as the layers are put together.", "known_errors": ["Against measurements, r²SCAN+rVV10's mean absolute error, as a share of their mean, is 16% for the steps of BN's and four dichalcogenides' parallel stacks of 2 to 6 layers (chiefly Wang et al., arXiv:2108.07659, and Cao et al., arXiv:2407.20303; 14 values, mostly too low; 18% in changes between like cases, with 13 of 16 the right way; mark met); 0.3% for hexagonal layers' lattice constants, against their bulk crystals' (11 values, mostly too high; 2.2% in changes between like cases, with 53 of 53 the right way; mark met); 1.6% for the distances between layers' middles, against their bulk crystals' (13 values, mostly too high; 3.4% in changes between like cases, with 67 of 67 the right way; mark met). The marks are our own, and were set beforehand.", "r²SCAN+rVV10's steps are 10% off measured ones in bilayers and 20% in thicker stacks, for BN and dichalcogenides. It puts MoS₂'s above those of WS₂, MoSe₂ and WSe₂, where the one study of all four puts it lowest.", "The LDA has no long-range dispersion. Its binding energies in an early sample of bilayers differ from r²SCAN+rVV10's by 34% (144 cases, mostly below, and 50% at worst).", "Band edges and gaps weren't checked against measurements. These methods' gaps, HSE06's included, are usually under a free layer's quasiparticle gap."], "layers": [{"layer": "H-MoTe₂", "structure": "trigonal prismatic (H)", "r²SCAN+rVV10": {"own_lattice_constant_A": 3.536, "strain_percent": 0.0, "size_of_its_own_step_V": 0.0}}], "each_layer_against_the_one_below": ["parallel", "parallel", "parallel"], "lattice_constant_A": {"r²SCAN+rVV10": 3.536, "LDA": 3.465}, "spacings_from_the_bottom_A": {"r²SCAN+rVV10": [3.567, 3.561, 3.568], "LDA": [3.331, 3.339, 3.332]}, "potential's_step_mV": {"r²SCAN+rVV10": -157.6, "LDA": -209.0, "HSE06-D3(BJ)": -157.5}, "methods_agree_on_its_sign": "yes", "polarisation_pC_per_m": {"r²SCAN+rVV10": -1.395, "LDA": -1.851, "HSE06-D3(BJ)": -1.395}, "rise_of_the_mean_potential_at_the_atoms_from_each_layer_to_the_next_mV": {"r²SCAN+rVV10": [-44.9, -53.0, -57.3], "LDA": [-54.8, -69.6, -79.8], "HSE06": [-43.4, -53.0, -59.2]}, "electrons_moved_up_across_each_gap_1e12_per_cm2": {"r²SCAN+rVV10": [1.45, 1.57, 1.64]}, "gap_eV": {"r²SCAN+rVV10": 1.007, "LDA": 0.755, "HSE06": 1.336}, "valence_and_conduction_edges_against_the_vacuum_above_eV": {"r²SCAN+rVV10": [-5.063, -4.056], "LDA": [-5.075, -4.32], "HSE06": [-5.208, -3.871]}, "their_places": {"r²SCAN+rVV10": ["Γ, with 2%, 21%, 53% and 24% on the layers from the bottom", "0.60 of the way from Γ to K, with 32%, 42%, 21% and 5% on the layers from the bottom"], "HSE06": ["K, with 0%, 0%, 1% and 99% on the layers from the bottom", "0.60 of the way from Γ to K, with 30%, 43%, 22% and 5% on the layers from the bottom"]}, "r²SCAN+rVV10_structure": {"cell_A": [[3.0624, -1.7681, 0.0], [3.0624, 1.7681, 0.0], [0.0, 0.0, 38.0]], "fractional_positions": {"Te": "0.0000 0.0000 0.1700; 0.0000 0.0000 0.2646; 0.3333 0.3333 0.3585; 0.3333 0.3333 0.4531; 0.6667 0.6667 0.5469; 0.6667 0.6667 0.6415; 0.0000 0.0000 0.7354; 0.0000 0.0000 0.8301", "Mo": "0.3333 0.3333 0.2173; 0.6667 0.6667 0.4058; 0.0000 0.0000 0.5942; 0.3333 0.3333 0.7827"}}, "run_times": ["r²SCAN+rVV10 relaxation in VASP, 3 runs (3 atoms): 44 to 109 s each on 8 vCPUs (AMD EPYC, Intel Xeon).", "r²SCAN+rVV10 relaxation in VASP (12 atoms): 569 s on 16 vCPUs (AMD EPYC).", "r²SCAN+rVV10 single point and bands in VASP (12 atoms): 291 s on 32 vCPUs (AMD EPYC).", "rev-vdW-DF2 relaxation in VASP, 3 runs (3 to 12 atoms): 63 to 529 s each on 8 vCPUs (AMD EPYC).", "rev-vdW-DF2 single point and bands in VASP (12 atoms): 185 s on 16 vCPUs (AMD EPYC).", "rev-vdW-DF2 single point and bands with spin–orbit coupling in VASP (12 atoms): 601 s on 32 vCPUs (Intel Xeon).", "optB86b-vdW relaxation in VASP, 3 runs (3 to 12 atoms): 58 to 437 s each on 8 vCPUs (AMD EPYC).", "optB86b-vdW single point and bands in VASP (12 atoms): 177 s on 16 vCPUs (Intel Xeon).", "LDA relaxation in VASP, 3 runs (3 to 12 atoms): 35 to 542 s each on 8 vCPUs (AMD EPYC).", "LDA single point and bands in VASP (12 atoms): 207 s on 16 vCPUs (AMD EPYC).", "r²SCAN+rVV10 single points with spin in VASP (12 atoms): 946 s on 16 vCPUs (AMD EPYC).", "r²SCAN+rVV10 single points of the layers, together and alone, in VASP (12 atoms): 441 s on 16 vCPUs (AMD EPYC).", "HSE06-D3(BJ) single point in VASP (12 atoms): 2,443 s on 32 vCPUs (AMD EPYC)."]}